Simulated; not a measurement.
{"formula": "Ta3V3Pt2", "space_group": "R32", "property": "a calculation that gave no result", "of": {"calculation": "magnetocrystalline anisotropy", "settings": {"functional": "r2SCAN", "self-consistent": false}}, "method": {"name": "magnetocrystalline anisotropy, for the crystal as relaxed in r²SCAN", "program": "dft"}, "notes": ["The remaining notes are on the crystal's structure and ground state.", "r²SCAN can give a metal moments that are too large, or that the real one lacks, and can choose the wrong order."], "caution": "The crystal's structure or ground state is in some doubt; see the notes after the results.", "structure": {"cell": {"a": 7.043, "c": 8.716}, "sites": [["Ta", "9d", 0.2569, 0, 0], ["V", "9e", 0.7583, 0, 0.5], ["Pt", "6c", 0, 0, 0.247]], "relaxed_in": "r²SCAN", "starting_structure": "a calculated one from the Open Quantum Materials Database"}, "ground_state": {"method": "r²SCAN", "program": "dft", "energy_above_hull_meV_per_atom": 6, "magnetic_order": "ferrimagnetic"}, "notes_on_the_results": {"notes": ["The anisotropy is not settled, since the spins' response to spin–orbit coupling comes out unstable. An unstable response may be the method's fault, or the calculated collinear order may be no minimum.", "The remaining notes are on the crystal's structure and ground state.", "A non-collinear magnetic order, of which none was calculated, is likely to be lower."]}, "run_times": {"this_calculation": ["r²SCAN single point with force-theorem magnetic anisotropy, stopped by an error, 3 runs (8 atoms, 405 k-points, spin-polarised): 97 s to 2.8 min each on 16 vCPUs (AMD EPYC), summing to 6.0 min."]}}